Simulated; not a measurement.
{"material": "amorphous Zr₀.₇Ti₀.₃O₁.₄₅N₀.₃₆ on Si", "family": "amorphous insulators on silicon, germanium and other cubic channels", "design": {"channel": "Si", "host": "Zr", "guest": "Ti", "share": 0.3, "nitrogen": 0.2}, "what": "one periodic stack of amorphous Zr₀.₇Ti₀.₃O₁.₄₅N₀.₃₆ and Si(001), with two interfaces", "formula": "Ti12Zr28N18O69Si88", "method": "A stack is periodic, with two abrupt interfaces on Si(001), and has no native oxide, interlayer, hydrogen or fixed charge. The insulator has just enough extra anions to take the electrons of the faces' cut bonds. The insulator was melted and quenched between the faces by the learned potential PET-MAD, with every mass set to 25 u, under restraints that keep the channel whole, its back bonds free of anions, the anions apart and the film unpolarised. Then r²SCAN relaxed it for up to about eight steps at one k-point, with the channel's inner planes held, and lined up the two sides by the potentials at their atoms. The insulator's edges are medians over 6 cells of the glass alone, which PET-MAD quenched and r²SCAN relaxed. They are from PBE0 with 1/ε∞ of exact exchange, in one snapshot of PET-MAD's zero-point and 300 K vibrations. The channel's edges are HSE06's at r²SCAN's lattice, with the valence edge raised as spin–orbit coupling raises r²SCAN's. The code is our DFT code, but for the channel's lattice and spin–orbit shift and the glass's ε∞, which are VASP's.", "check_against_measurements": {"summary": "This method failed its check, against internal photoemission from one group on 12 channels and photoemission from seven groups on silicon. Between channels, a change in the insulator's conduction edge over the channel's valence edge was 0.68 eV off (root mean square), where 0.5 was allowed and predicting no change gives 0.70. A change of insulator was 0.69 eV off for electrons, against 0.64, and 0.87 for holes, against 0.92. Without silica, both were about twice as far off as predicting no change. Against internal photoemission, the conduction edges of insulators other than silica lay 0.5 eV too low on silicon, on average, and 0.5 eV too high on germanium. Barriers for holes were 0.7 eV too high on average, and Al₂O₃'s and HfO₂'s on silicon 0.9 to 2.3 eV too high. Nine of the alloy channels weren't compared, SiGe among them. The channel's gap, which the barrier for electrons subtracts, is unchecked, as are the density, the permittivity and the bonds.", "properties": {}}, "caveats": ["The potential feels no long-range field, and it sets where the ions near the interface end up, and so the interface's dipole. Melting eight pairs again in r²SCAN moved their mean barriers by up to 0.7 eV, and the standard errors leave that out.", "A stack has a gap if r²SCAN gives it over 0.3 eV at its one k-point. The others are averaged in, and the mean is unsound if they are the majority.", "By our own rule, a cell is partly crystallised if its cations' strongest Bragg peak is over half a perfect crystal's. Glassy ones have 0.15 to 0.4 of it, and some lie between.", "The hybrid's gaps of these glasses can miss those of real films by about 2 eV either way. Silica's is 9.9 eV against a measured 8.9 (Afanas'ev and Stesmans, 2000)."], "why_null": "On silicon, melts by this potential put the conduction edges of Al₂O₃, AlN and ZrO₂ 0.9 to 1.7 eV below those from internal photoemission, so such melts' barriers are left null where the cations are mostly Al or mostly Zr.", "against_photoemission": "This very pair wasn't compared. In the check's ZrO₂ on Si, the insulator's conduction edge over the channel's valence edge is 0.57 eV below the median of 3 series of measurements (whose values span 1.0 eV), and the barrier for holes is 0.30 eV above the median of 3 series of measurements (whose values span 0.6 eV). Nitrogen moves the valence edge, and this design may miss by another amount.", "this_stack": {"electron_barrier_ev": null, "hole_barrier_ev": null, "r2scan_gap_at_one_k_point_ev": 0.926}, "mean_of_all_stacks": {"electron_barrier_ev": null, "hole_barrier_ev": null, "percent_with_a_gap": 90.0}, "partly_crystallised": false, "strongest_bragg_peak_of_the_cations": 0.235, "mean_atom_of_the_channel_faces": {"bonds_to_insulator_anions": 2.0, "bonds_to_insulator_cations": 0.062, "bonds_along_the_face": 0.0, "share_with_under_four_bonds": 0.0}, "largest_force_left_ev_angstrom": 0.082, "quench_ps": 13.8, "structure_from_learned_potential": {"lattice_angstrom": [[10.88, 0.0, 0.0], [0.0, 10.88, 0.0], [0.0, 0.0, 29.368]], "sites_fractional": [["Si", 0.9808, 0.0202, 0.4634], ["Si", 0.2909, 0.3037, 0.4674], ["Si", 0.0137, 0.5136, 0.4704], ["Si", 0.2203, 0.7349, 0.4594], ["Si", 0.5275, 0.0282, 0.4665], ["Si", 0.7276, 0.2295, 0.4537], ["Si", 0.4977, 0.5028, 0.4522], ["Si", 0.708, 0.6949, 0.4763], ["Si", 0.1281, 0.3804, 0.4208], ["Si", 0.3739, 0.1322, 0.4231], ["Si", 0.1059, 0.88, 0.4193], ["Si", 0.3665, 0.6329, 0.4131], ["Si", 0.6213, 0.373, 0.4103], ["Si", 0.8687, 0.1248, 0.4093], ["Si", 0.6262, 0.8658, 0.426], ["Si", 0.8673, 0.6188, 0.424], ["Si", 0.0038, 0.255, 0.371], ["Si", 0.2472, 0.0013, 0.3747], ["Si", 0.9908, 0.7463, 0.373], ["Si", 0.2459, 0.4996, 0.3697], ["Si", 0.4933, 0.2442, 0.3693], ["Si", 0.7437, 0.9883, 0.371], ["Si", 0.502, 0.7563, 0.3719], ["Si", 0.7538, 0.5007, 0.3705], ["Si", 0.125, 0.125, 0.3241], ["Si", 0.375, 0.375, 0.3241], ["Si", 0.125, 0.625, 0.3241], ["Si", 0.375, 0.875, 0.3241], ["Si", 0.625, 0.125, 0.3241], ["Si", 0.875, 0.375, 0.3241], ["Si", 0.625, 0.625, 0.3241], ["Si", 0.875, 0.875, 0.3241], ["Si", 0.0, 0.0, 0.2778], ["Si", 0.25, 0.25, 0.2778], ["Si", 0.0, 0.5, 0.2778], ["Si", 0.25, 0.75, 0.2778], ["Si", 0.5, 0.0, 0.2778], ["Si", 0.75, 0.25, 0.2778], ["Si", 0.5, 0.5, 0.2778], ["Si", 0.75, 0.75, 0.2778], ["Si", 0.125, 0.375, 0.2315], ["Si", 0.375, 0.125, 0.2315], ["Si", 0.125, 0.875, 0.2315], ["Si", 0.375, 0.625, 0.2315], ["Si", 0.625, 0.375, 0.2315], ["Si", 0.875, 0.125, 0.2315], ["Si", 0.625, 0.875, 0.2315], ["Si", 0.875, 0.625, 0.2315], ["Si", 0.0, 0.25, 0.1852], ["Si", 0.25, 0.0, 0.1852], ["Si", 0.0, 0.75, 0.1852], ["Si", 0.25, 0.5, 0.1852], ["Si", 0.5, 0.25, 0.1852], ["Si", 0.75, 0.0, 0.1852], ["Si", 0.5, 0.75, 0.1852], ["Si", 0.75, 0.5, 0.1852], ["Si", 0.125, 0.125, 0.1389], ["Si", 0.375, 0.375, 0.1389], ["Si", 0.125, 0.625, 0.1389], ["Si", 0.375, 0.875, 0.1389], ["Si", 0.625, 0.125, 0.1389], ["Si", 0.875, 0.375, 0.1389], ["Si", 0.625, 0.625, 0.1389], ["Si", 0.875, 0.875, 0.1389], ["Si", 0.004, 0.9987, 0.0894], ["Si", 0.2461, 0.2536, 0.0896], ["Si", 0.0078, 0.496, 0.0898], ["Si", 0.2441, 0.7579, 0.0908], ["Si", 0.4985, 0.9997, 0.0945], ["Si", 0.7532, 0.2487, 0.0946], ["Si", 0.4974, 0.5048, 0.0926], ["Si", 0.7534, 0.7469, 0.091], ["Si", 0.1378, 0.3829, 0.0363], ["Si", 0.3704, 0.118, 0.0476], ["Si", 0.1279, 0.8817, 0.0368], ["Si", 0.3752, 0.636, 0.0468], ["Si", 0.63, 0.3782, 0.0512], ["Si", 0.882, 0.1335, 0.0463], ["Si", 0.627, 0.8808, 0.0487], ["Si", 0.8839, 0.6231, 0.044], ["Si", 0.9846, 0.2696, 0.9946], ["Si", 0.2839, 0.991, 0.9882], ["Si", 0.0234, 0.7241, 0.9938], ["Si", 0.2568, 0.5409, 0.9895], ["Si", 0.5192, 0.2303, 0.0109], ["Si", 0.7302, 0.028, 0.0052], ["Si", 0.4834, 0.7811, 0.0026], ["Si", 0.7721, 0.4754, 0.0021], ["Zr", 0.9907, 0.7868, 0.8819], ["N", 0.7071, 0.959, 0.5878], ["O", 0.5109, 0.4276, 0.6197], ["N", 0.0807, 0.3465, 0.6902], ["O", 0.3802, 0.8745, 0.9788], ["N", 0.1775, 0.2306, 0.603], ["Zr", 0.5761, 0.1115, 0.5758], ["Zr", 0.3341, 0.3508, 0.5957], ["N", 0.3523, 0.5477, 0.9408], ["Zr", 0.1331, 0.1601, 0.7846], ["Ti", 0.8909, 0.9972, 0.5667], ["O", 0.1084, 0.7465, 0.6915], ["O", 0.6762, 0.8512, 0.8645], ["O", 0.1625, 0.8107, 0.8915], ["O", 0.8339, 0.4069, 0.8649], ["N", 0.8395, 0.7422, 0.6199], ["N", 0.9501, 0.4485, 0.7867], ["Zr", 0.3719, 0.8841, 0.5603], ["Ti", 0.8621, 0.3198, 0.5487], ["O", 0.7714, 0.9747, 0.9567], ["Zr", 0.7479, 0.0039, 0.891], ["N", 0.9621, 0.1816, 0.5672], ["Zr", 0.5976, 0.4641, 0.7532], ["Zr", 0.9065, 0.3781, 0.7183], ["Zr", 0.0279, 0.8117, 0.7522], ["O", 0.2876, 0.7491, 0.5983], ["O", 0.931, 0.7469, 0.8073], ["Zr", 0.0035, 0.8491, 0.6394], ["O", 0.4129, 0.227, 0.8668], ["O", 0.1945, 0.7522, 0.7808], ["O", 0.4242, 0.9954, 0.6119], ["Ti", 0.6363, 0.0216, 0.7847], ["N", 0.6008, 0.1577, 0.6465], ["O", 0.1186, 0.9704, 0.7629], ["O", 0.9187, 0.9537, 0.8758], ["Ti", 0.7699, 0.3751, 0.9216], ["O", 0.9957, 0.5887, 0.8689], ["Zr", 0.857, 0.5696, 0.8223], ["O", 0.5942, 0.5924, 0.4815], ["O", 0.9312, 0.5592, 0.6935], ["O", 0.5514, 0.4015, 0.8918], ["O", 0.7197, 0.4511, 0.6937], ["O", 0.1383, 0.6319, 0.9776], ["O", 0.1257, 0.6248, 0.4835], ["O", 0.2322, 0.0767, 0.839], ["O", 0.4877, 0.3231, 0.7243], ["O", 0.8109, 0.2988, 0.4912], ["Zr", 0.1926, 0.6432, 0.5569], ["Zr", 0.7285, 0.0122, 0.6621], ["Ti", 0.3084, 0.6122, 0.7805], ["O", 0.3521, 0.2208, 0.6587], ["O", 0.329, 0.5249, 0.5648], ["O", 0.0301, 0.2317, 0.8456], ["Zr", 0.1012, 0.4383, 0.8406], ["O", 0.1957, 0.3423, 0.7874], ["Ti", 0.6882, 0.7842, 0.5882], ["O", 0.7479, 0.0994, 0.8238], ["O", 0.2341, 0.2894, 0.519], ["O", 0.2807, 0.1652, 0.74], ["O", 0.6303, 0.1356, 0.4807], ["N", 0.2114, 0.355, 0.889], ["O", 0.1444, 0.0304, 0.6541], ["O", 0.6391, 0.6357, 0.6269], ["O", 0.7569, 0.7101, 0.5305], ["Zr", 0.4713, 0.1448, 0.7054], ["N", 0.8717, 0.3688, 0.9752], ["N", 0.0091, 0.8839, 0.5722], ["Zr", 0.676, 0.3401, 0.6365], ["O", 0.7235, 0.3459, 0.7761], ["N", 0.0644, 0.6124, 0.6059], ["O", 0.2755, 0.7814, 0.5088], ["O", 0.6171, 0.6423, 0.724], ["Ti", 0.4032, 0.0297, 0.8611], ["O", 0.9534, 0.2058, 0.7608], ["Zr", 0.3814, 0.421, 0.8605], ["N", 0.906, 0.0176, 0.6409], ["Zr", 0.0125, 0.1829, 0.6414], ["O", 0.6457, 0.8474, 0.6749], ["N", 0.6882, 0.5029, 0.9533], ["O", 0.2325, 0.5363, 0.7326], ["Zr", 0.3068, 0.7031, 0.8894], ["N", 0.4277, 0.7407, 0.7716], ["O", 0.5427, 0.0526, 0.8974], ["Ti", 0.5287, 0.5624, 0.9315], ["O", 0.419, 0.703, 0.6744], ["O", 0.4365, 0.4804, 0.7933], ["O", 0.4899, 0.6301, 0.8743], ["O", 0.6729, 0.5931, 0.8083], ["O", 0.8459, 0.2566, 0.6661], ["O", 0.952, 0.762, 0.9477], ["Zr", 0.8946, 0.5938, 0.5752], ["N", 0.2531, 0.5718, 0.842], ["Zr", 0.852, 0.2621, 0.8154], ["Zr", 0.7683, 0.6692, 0.6818], ["O", 0.6405, 0.8621, 0.773], ["O", 0.0393, 0.1976, 0.9503], ["O", 0.7067, 0.2514, 0.5723], ["O", 0.4616, 0.275, 0.962], ["O", 0.716, 0.2149, 0.9074], ["O", 0.5481, 0.7131, 0.9597], ["O", 0.882, 0.8157, 0.7082], ["O", 0.6512, 0.0841, 0.7284], ["Zr", 0.2606, 0.3477, 0.7144], ["O", 0.8186, 0.4403, 0.598], ["O", 0.4879, 0.9872, 0.5184], ["O", 0.4337, 0.2209, 0.568], ["O", 0.2669, 0.0584, 0.9384], ["N", 0.3886, 0.8606, 0.8511], ["O", 0.4194, 0.9466, 0.721], ["Zr", 0.315, 0.9005, 0.7791], ["O", 0.4728, 0.0486, 0.8015], ["O", 0.5141, 0.7583, 0.5714], ["N", 0.9616, 0.4765, 0.5233], ["O", 0.4026, 0.4049, 0.4773], ["O", 0.2796, 0.4669, 0.6521], ["O", 0.088, 0.1086, 0.4844], ["Ti", 0.5116, 0.7878, 0.7133], ["Zr", 0.1156, 0.5632, 0.6721], ["Zr", 0.1589, 0.1835, 0.8989], ["O", 0.2355, 0.0275, 0.5604], ["Ti", 0.5373, 0.227, 0.9094], ["O", 0.8787, 0.9843, 0.5012], ["Zr", 0.5699, 0.7478, 0.8253], ["Ti", 0.1361, 0.1603, 0.5426], ["O", 0.6233, 0.1309, 0.9937], ["Zr", 0.4541, 0.6166, 0.6164], ["Ti", 0.2715, 0.0899, 0.6223]]}, "structure_after_r2scan": {"lattice_angstrom": [[10.88, 0.0, 0.0], [0.0, 10.88, 0.0], [0.0, 0.0, 29.368]], "sites_fractional": [["Si", 0.9834, 0.0171, 0.4629], ["Si", 0.2948, 0.3022, 0.4669], ["Si", 0.0162, 0.511, 0.4699], ["Si", 0.2224, 0.7309, 0.4591], ["Si", 0.5308, 0.0254, 0.4659], ["Si", 0.7297, 0.2275, 0.4536], ["Si", 0.4994, 0.5018, 0.4521], ["Si", 0.7107, 0.6918, 0.4758], ["Si", 0.1304, 0.3783, 0.4209], ["Si", 0.3765, 0.1303, 0.4233], ["Si", 0.1084, 0.8773, 0.4197], ["Si", 0.368, 0.6311, 0.4128], ["Si", 0.6233, 0.3722, 0.4108], ["Si", 0.8703, 0.1229, 0.4093], ["Si", 0.6286, 0.8635, 0.4259], ["Si", 0.8691, 0.6169, 0.4241], ["Si", 0.0043, 0.2543, 0.3708], ["Si", 0.2478, 0.0008, 0.3745], ["Si", 0.9915, 0.746, 0.3728], ["Si", 0.2462, 0.4989, 0.3694], ["Si", 0.4945, 0.2443, 0.3694], ["Si", 0.7441, 0.9881, 0.3706], ["Si", 0.5025, 0.7556, 0.3715], ["Si", 0.754, 0.5002, 0.3703], ["Si", 0.125, 0.125, 0.3241], ["Si", 0.375, 0.375, 0.3241], ["Si", 0.125, 0.625, 0.3241], ["Si", 0.375, 0.875, 0.3241], ["Si", 0.625, 0.125, 0.3241], ["Si", 0.875, 0.375, 0.3241], ["Si", 0.625, 0.625, 0.3241], ["Si", 0.875, 0.875, 0.3241], ["Si", 0.0, 0.0, 0.2778], ["Si", 0.25, 0.25, 0.2778], ["Si", 0.0, 0.5, 0.2778], ["Si", 0.25, 0.75, 0.2778], ["Si", 0.5, 0.0, 0.2778], ["Si", 0.75, 0.25, 0.2778], ["Si", 0.5, 0.5, 0.2778], ["Si", 0.75, 0.75, 0.2778], ["Si", 0.125, 0.375, 0.2315], ["Si", 0.375, 0.125, 0.2315], ["Si", 0.125, 0.875, 0.2315], ["Si", 0.375, 0.625, 0.2315], ["Si", 0.625, 0.375, 0.2315], ["Si", 0.875, 0.125, 0.2315], ["Si", 0.625, 0.875, 0.2315], ["Si", 0.875, 0.625, 0.2315], ["Si", 0.0, 0.25, 0.1852], ["Si", 0.25, 0.0, 0.1852], ["Si", 0.0, 0.75, 0.1852], ["Si", 0.25, 0.5, 0.1852], ["Si", 0.5, 0.25, 0.1852], ["Si", 0.75, 0.0, 0.1852], ["Si", 0.5, 0.75, 0.1852], ["Si", 0.75, 0.5, 0.1852], ["Si", 0.125, 0.125, 0.1389], ["Si", 0.375, 0.375, 0.1389], ["Si", 0.125, 0.625, 0.1389], ["Si", 0.375, 0.875, 0.1389], ["Si", 0.625, 0.125, 0.1389], ["Si", 0.875, 0.375, 0.1389], ["Si", 0.625, 0.625, 0.1389], ["Si", 0.875, 0.875, 0.1389], ["Si", 0.0021, 0.9996, 0.0899], ["Si", 0.245, 0.254, 0.09], ["Si", 0.0082, 0.4956, 0.0903], ["Si", 0.245, 0.7564, 0.0912], ["Si", 0.4998, 0.9986, 0.095], ["Si", 0.752, 0.2491, 0.0941], ["Si", 0.4986, 0.5031, 0.0929], ["Si", 0.7538, 0.7467, 0.0914], ["Si", 0.1347, 0.3816, 0.036], ["Si", 0.3705, 0.1181, 0.0494], ["Si", 0.1254, 0.88, 0.0384], ["Si", 0.3775, 0.6342, 0.0473], ["Si", 0.6281, 0.3779, 0.0496], ["Si", 0.8807, 0.1333, 0.0457], ["Si", 0.6282, 0.8798, 0.0487], ["Si", 0.8846, 0.6228, 0.0447], ["Si", 0.9776, 0.272, 0.994], ["Si", 0.2797, 0.9887, 0.9933], ["Si", 0.0259, 0.7215, 0.9949], ["Si", 0.2592, 0.5394, 0.9903], ["Si", 0.5178, 0.2262, 0.0104], ["Si", 0.7301, 0.0269, 0.0051], ["Si", 0.482, 0.7824, 0.0035], ["Si", 0.7728, 0.4776, 0.0024], ["Zr", 0.9971, 0.7741, 0.8825], ["N", 0.7137, 0.9505, 0.5881], ["O", 0.5164, 0.42, 0.6187], ["N", 0.0834, 0.3309, 0.6901], ["O", 0.3771, 0.8758, 0.982], ["N", 0.183, 0.2231, 0.6027], ["Zr", 0.5805, 0.1027, 0.5746], ["Zr", 0.339, 0.3441, 0.5945], ["N", 0.3558, 0.5461, 0.9417], ["Zr", 0.1423, 0.1484, 0.786], ["Ti", 0.8986, 0.9857, 0.5665], ["O", 0.1159, 0.7334, 0.6905], ["O", 0.6863, 0.8374, 0.8643], ["O", 0.1692, 0.7997, 0.8911], ["O", 0.8297, 0.3998, 0.8651], ["N", 0.8466, 0.7313, 0.6201], ["N", 0.9596, 0.4331, 0.7887], ["Zr", 0.3766, 0.8764, 0.5593], ["Ti", 0.8664, 0.3083, 0.5493], ["O", 0.7738, 0.9695, 0.9572], ["Zr", 0.7554, 0.9917, 0.8912], ["N", 0.9684, 0.1726, 0.5679], ["Zr", 0.608, 0.4505, 0.7528], ["Zr", 0.9086, 0.3631, 0.7192], ["Zr", 0.0383, 0.7999, 0.7527], ["O", 0.2923, 0.7425, 0.5975], ["O", 0.9445, 0.7355, 0.8079], ["Zr", 0.0101, 0.8342, 0.6386], ["O", 0.4404, 0.2221, 0.8636], ["O", 0.2043, 0.7342, 0.7783], ["O", 0.4291, 0.9879, 0.6107], ["Ti", 0.6473, 0.0103, 0.7837], ["N", 0.6048, 0.1477, 0.6458], ["O", 0.1322, 0.9571, 0.7655], ["O", 0.9259, 0.9424, 0.8769], ["Ti", 0.7552, 0.3765, 0.9201], ["O", 0.006, 0.5738, 0.8697], ["Zr", 0.8685, 0.558, 0.8228], ["O", 0.5963, 0.5904, 0.4817], ["O", 0.9382, 0.5457, 0.6961], ["O", 0.5678, 0.3932, 0.8989], ["O", 0.7273, 0.4395, 0.6928], ["O", 0.1419, 0.632, 0.9786], ["O", 0.1286, 0.6209, 0.4834], ["O", 0.2441, 0.0754, 0.8421], ["O", 0.498, 0.3115, 0.7241], ["O", 0.8167, 0.2907, 0.4915], ["Zr", 0.1951, 0.6372, 0.5566], ["Zr", 0.7361, 0.0063, 0.6617], ["Ti", 0.3199, 0.595, 0.7796], ["O", 0.3579, 0.2095, 0.6592], ["O", 0.3324, 0.519, 0.5648], ["O", 0.037, 0.2239, 0.847], ["Zr", 0.1173, 0.4277, 0.8405], ["O", 0.2011, 0.3296, 0.7861], ["Ti", 0.6941, 0.7767, 0.5879], ["O", 0.7557, 0.0878, 0.824], ["O", 0.2391, 0.2864, 0.519], ["O", 0.2884, 0.1527, 0.74], ["O", 0.6326, 0.1335, 0.4807], ["N", 0.2303, 0.3411, 0.8874], ["O", 0.1521, 0.0206, 0.6532], ["O", 0.646, 0.6282, 0.6262], ["O", 0.7613, 0.7054, 0.5301], ["Zr", 0.4755, 0.1339, 0.7065], ["N", 0.8613, 0.3664, 0.9744], ["N", 0.0168, 0.8712, 0.5711], ["Zr", 0.6789, 0.329, 0.6368], ["O", 0.7376, 0.3321, 0.7735], ["N", 0.0686, 0.6023, 0.6059], ["O", 0.281, 0.7754, 0.5081], ["O", 0.6248, 0.6296, 0.723], ["Ti", 0.4141, 0.0239, 0.8571], ["O", 0.9618, 0.1904, 0.7632], ["Zr", 0.3997, 0.4134, 0.863], ["N", 0.9141, 0.0043, 0.6399], ["Zr", 0.0186, 0.1712, 0.6414], ["O", 0.6558, 0.8388, 0.6756], ["N", 0.6961, 0.5198, 0.9536], ["O", 0.2419, 0.5212, 0.7316], ["Zr", 0.3154, 0.6958, 0.8888], ["N", 0.4379, 0.7234, 0.7708], ["O", 0.5448, 0.0367, 0.8981], ["Ti", 0.5364, 0.5656, 0.9339], ["O", 0.4273, 0.6941, 0.673], ["O", 0.4492, 0.4658, 0.7949], ["O", 0.4995, 0.6179, 0.8741], ["O", 0.6846, 0.5808, 0.8073], ["O", 0.8493, 0.2389, 0.6677], ["O", 0.955, 0.7551, 0.948], ["Zr", 0.8976, 0.5821, 0.5752], ["N", 0.2659, 0.5613, 0.8419], ["Zr", 0.8614, 0.2519, 0.8173], ["Zr", 0.7769, 0.6587, 0.682], ["O", 0.6476, 0.8503, 0.7727], ["O", 0.0355, 0.2033, 0.9497], ["O", 0.7125, 0.2413, 0.5725], ["O", 0.4565, 0.2624, 0.9611], ["O", 0.7211, 0.2051, 0.9064], ["O", 0.5424, 0.7213, 0.9581], ["O", 0.8922, 0.8017, 0.7087], ["O", 0.6586, 0.0733, 0.7275], ["Zr", 0.2636, 0.3331, 0.713], ["O", 0.8273, 0.4269, 0.5989], ["O", 0.4929, 0.981, 0.5178], ["O", 0.4394, 0.2129, 0.5676], ["O", 0.2562, 0.0565, 0.9444], ["N", 0.3976, 0.853, 0.8486], ["O", 0.4276, 0.9317, 0.7208], ["Zr", 0.3247, 0.8809, 0.7778], ["O", 0.4838, 0.0418, 0.7985], ["O", 0.5209, 0.7519, 0.571], ["N", 0.965, 0.4714, 0.523], ["O", 0.4054, 0.4038, 0.4778], ["O", 0.2815, 0.4518, 0.6515], ["O", 0.0894, 0.1069, 0.4841], ["Ti", 0.5212, 0.7758, 0.7123], ["Zr", 0.1202, 0.5508, 0.6719], ["Zr", 0.1612, 0.1756, 0.9015], ["O", 0.24, 0.0202, 0.5591], ["Ti", 0.5459, 0.209, 0.9116], ["O", 0.8834, 0.9793, 0.5014], ["Zr", 0.5814, 0.7339, 0.8248], ["Ti", 0.1429, 0.1551, 0.5418], ["O", 0.6231, 0.129, 0.9913], ["Zr", 0.4614, 0.6096, 0.615], ["Ti", 0.2775, 0.0824, 0.6213]]}, "definitions": "The barrier for holes is the channel's valence edge less the insulator's, and that for electrons is the insulator's conduction edge less the channel's. By our own rule, the glass's valence edge passes over one filled level for every 20 anions, which in oxides usually puts it 0.2 to 0.7 eV under the highest, and with nitrogen can put it further. Its conduction edge passes over up to as many empty levels that are spread over fewer than ten atoms.", "run_times": ["r²SCAN and HSE06 on the channel's crystal in our DFT code (8 atoms): 26 s on 16 vCPUs (Intel Xeon).", "melt, quench and vibrations of the glass with PET-MAD, 6 runs (104 atoms): 1,707 to 2,319 s each on 4 vCPUs (AMD EPYC).", "r²SCAN relaxation of the glass in our DFT code, 6 runs (104 atoms): 176 to 435 s each on 16 vCPUs (AMD EPYC, Intel Xeon).", "levels of the glass in our DFT code, once with HSE06 and twice with dielectric-dependent PBE0, 6 runs (104 atoms): 239 to 404 s each on 16 vCPUs (AMD EPYC, Intel Xeon).", "melt and quench of the insulator on the channel with PET-MAD, 10 runs (215 atoms): 553 to 1,482 s each on 16 vCPUs (AMD EPYC, Intel Xeon).", "r²SCAN relaxation of the stack in our DFT code, 10 runs (215 atoms): 117 to 419 s each on 16 vCPUs (AMD EPYC, Intel Xeon)."]}